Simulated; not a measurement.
{"formula": "V3N2", "space_group": "R-3c", "property": "phonon spectrum", "method": {"name": "harmonic phonons by finite displacements in r²SCAN", "program": "The DFT code for the forces and phonopy 4.13 for the interpolation, with our own scripts for the force constants and sums", "known_error": "In our tests on crystals that r²SCAN makes metals without moments, the entropy at 298 K was typically 2% from the measured one and at worst 13% too low (13 crystals), the highest optical frequency at Γ, without any longitudinal shift, typically 4% and at worst 14% (14), and the zone's boundary wasn't tested."}, "notes": ["The force constants are from frozen waves at 8 distinct wavevectors, on a superlattice that is at least 14 Å across.", "The electrons are smeared by 0.15 eV, which weakens any anomaly that comes from the Fermi surface.", "The sums over the modes are given whether or not the crystal survives to each temperature, and leave out anharmonicity, thermal expansion and the electrons' part.", "The k-points can move a metal's low modes far: in our tests a denser mesh raised one by half in one metal, and made a large imaginary one real in another.", "An instability that the Fermi surface causes between the calculated wavevectors could be missed, as could a weak one to a uniform strain.", "The Debye temperature is that of a Debye spectrum with the same mean frequency, and can lie far from the usual one, which rests on the sound waves.", "The dispersion's lines are in the reciprocal axes of the conventional cell, and run from Γ up to the wave that doubles the primitive cell. A point with * is interpolated, which is least sure for the lowest branches, and can make a real mode imaginary.", "Wavevectors q are in the reciprocal axes of the conventional cell."], "structure": {"cell": {"a": 4.858, "c": 14.26}, "sites": [["V", "18e", 0.3228, 0, 0.25], ["N", "12c", 0, 0, 0.1584]], "relaxed_in": "r²SCAN", "starting_structure": "a calculated one, made by putting other elements into a structure from the Materials Project or the Crystallography Open Database and relaxing it with the learned potential PET-OMat"}, "values": {"has_imaginary_modes": false, "highest_frequency_cm-1": 656, "optical_frequencies_at_gamma_cm-1": [222, 222, 222, 229, 229, 263, 263, 274, 274, 280, 280, 308, 308, 383, 390, 572, 581, 581, 584, 584, 598, 598, 625, 635, 638, 638, 648], "frequencies_at_zone_boundary_cm-1": {"q = (0, 0, 3/2)": [149, 149, 149, 149, 222, 222, 249, 249, 249, 249, 261, 261, 261, 261, 310, 310, 364, 364, 569, 569, 578, 578, 578, 578, 630, 630, 630, 630, 652, 652], "q = (0, 1/2, 1)": [157, 178, 200, 212, 218, 219, 229, 239, 241, 258, 259, 266, 276, 281, 305, 321, 335, 363, 568, 572, 577, 586, 586, 600, 601, 613, 625, 634, 646, 649], "q = (1/2, 0, 1/2)": [158, 158, 203, 203, 231, 231, 241, 241, 253, 253, 268, 268, 274, 274, 324, 324, 332, 332, 574, 574, 587, 587, 594, 594, 615, 615, 626, 626, 647, 647]}, "dispersion_cm-1": {"(ζ, 0, 0)": {"ζ = 0": [0, 0, 0, 222, 222, 222, 229, 229, 263, 263, 274, 274, 280, 280, 308, 308, 383, 390, 572, 581, 581, 584, 584, 598, 598, 625, 635, 638, 638, 648], "ζ = 3/4": [123, 139, 194, 197, 202, 231, 239, 248, 250, 251, 260, 263, 276, 277, 285, 328, 336, 370, 559, 576, 577, 585, 588, 594, 608, 621, 626, 632, 648, 652], "ζ = 3/2": [157, 178, 200, 212, 218, 219, 229, 239, 241, 258, 259, 266, 276, 281, 305, 321, 335, 363, 568, 572, 577, 586, 586, 600, 601, 613, 625, 634, 646, 649]}, "(ζ, ζ, 0)": {"ζ = 0": [0, 0, 0, 222, 222, 222, 229, 229, 263, 263, 274, 274, 280, 280, 308, 308, 383, 390, 572, 581, 581, 584, 584, 598, 598, 625, 635, 638, 638, 648], "ζ = 1/3*": [171, 174, 206, 208, 219, 225, 228, 235, 238, 252, 266, 271, 278, 279, 320, 327, 333, 335, 573, 576, 578, 586, 594, 600, 601, 607, 628, 631, 644, 649], "ζ = 1/2": [157, 178, 200, 212, 218, 219, 229, 239, 241, 258, 259, 266, 276, 281, 305, 321, 335, 363, 568, 572, 577, 586, 586, 600, 601, 613, 625, 634, 646, 649]}, "(0, 0, ζ)": {"ζ = 0": [0, 0, 0, 222, 222, 222, 229, 229, 263, 263, 274, 274, 280, 280, 308, 308, 383, 390, 572, 581, 581, 584, 584, 598, 598, 625, 635, 638, 638, 648], "ζ = 3/4*": [77, 77, 145, 201, 201, 228, 233, 233, 257, 257, 266, 266, 274, 274, 296, 329, 353, 394, 558, 581, 581, 581, 581, 604, 609, 609, 638, 638, 643, 655], "ζ = 3/2": [149, 149, 149, 149, 222, 222, 249, 249, 249, 249, 261, 261, 261, 261, 310, 310, 364, 364, 569, 569, 578, 578, 578, 578, 630, 630, 630, 630, 652, 652]}}, "density_of_states": {"bin_width_cm-1": 40, "percent_of_modes": [0, 0, 1, 3, 4, 15, 22, 5, 7, 2, 0, 0, 0, 0, 19, 14, 6]}, "mean_frequency_cm-1": 392, "mean_frequency_by_element_cm-1": {"V": 273, "N": 571}, "debye_temperature_of_the_mean_frequency_K": 753, "widest_gap_cm-1": 161, "branch_groups": [{"branches": 18, "range_cm-1": [0, 396], "kinetic_energy_percent": {"V": 94}}, {"branches": 12, "range_cm-1": [557, 656], "kinetic_energy_percent": {"N": 91}}], "zero_point_energy_meV_per_atom": 73.0, "vibrational_free_energy_meV_per_atom": {"50 K": 73, "100 K": 72, "200 K": 66, "298 K": 53, "600 K": -21, "1000 K": -174}, "vibrational_entropy_J_per_K_mol_atoms": {"50 K": 0.3, "100 K": 2.5, "200 K": 9.3, "298 K": 15.8, "600 K": 30.5, "1000 K": 42.5}, "isochoric_heat_capacity_J_per_K_mol_atoms": {"50 K": 1.1, "100 K": 6.0, "200 K": 13.9, "298 K": 18.3, "600 K": 22.9, "1000 K": 24.2}, "isochoric_specific_heat_at_298_K_J_per_g_K": 0.507, "mean_on_site_force_constant_N_per_m": {"V": 256, "N": 280}, "rms_displacement_along_one_axis_at_298_K_Å": {"V": 0.056, "N": 0.06}, "rms_displacement_along_one_axis_at_0_K_Å": {"V": 0.037, "N": 0.049}, "rms_displacement_by_axis_at_298_K_Å": {"V": {"c": 0.057, "perpendicular to c": 0.055}, "N": {"c": 0.061, "perpendicular to c": 0.06}}}, "ground_state": {"method": "r²SCAN", "program": "dft", "energy_above_hull_meV_per_atom": 47, "magnetic_order": "none"}, "notes_on_the_results": {"notes": ["The zone's boundary is listed only where a wave doubles the cell. The softest mode there has 89% of its kinetic energy on V and 11% on N, and moves the atoms mostly perpendicular to c. V moves furthest."]}, "run_times": {"this_property": ["r²SCAN single point, 26 runs: from 16 s (10 atoms, 1,024 k-points) to 13 min (20 atoms, 512 k-points) on 4 vCPUs, summing to 1.8 h.", "r²SCAN single point, 18 runs (40 atoms, 256 k-points): 1.9 to 15 min each on 16 vCPUs, summing to 77 min.", "r²SCAN single point, 14 runs (40 atoms, 256 k-points): 7 to 9 s each on one H100 GPU, summing to 1.7 min.", "phonopy, phonon spectrum and thermal properties from given force constants (10 atoms): 2 s on 4 vCPUs (Intel Xeon).", "phonopy, phonon density of states from given force constants (10 atoms): 2 s on 4 vCPUs (AMD EPYC).", "phonopy, phonon dispersion from given force constants (10 atoms): 1 s on 4 vCPUs (Intel Xeon).", "Together these used 28 vCPU-hours and 1.7 min of an H100."]}}